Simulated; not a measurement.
{"formula": "Tl5NpO6", "space_group": "C2/m", "property": "relaxed structure and formation energy", "method": {"name": "r²SCAN", "program": "dft", "known_error": "On compounds of Pa to Cm in our tests, with or without rVV10, it missed over 50 measured formation enthalpies by 0.07 to 0.08 eV per atom and 147 volumes by 2.2% on average."}, "notes": ["A learned potential took the relaxation's first steps, and DFT finished it. No distortion of lower symmetry was looked for, except any that an order of spins or orbitals brings, so the crystal may be unstable against one.", "The values with spin–orbit coupling rest on a further run, with no atom moved. All the others leave it out. With Pa to Cm we haven't tested the coupling's effect on the formation energy against measurement, and it can differ much between functionals and between programs.", "The hull is built from a list of measured and predicted phases of these elements, in the same method. Most of those were relaxed by a learned potential and then loosely by DFT, which in a few left the potential's cell as it was.", "In our tests the cohesive energies of Th to Cm missed by up to 1 eV per atom.", "Without spin–orbit coupling, which lowers free atoms of Tl, Pb, Bi and Po, the cohesive energy is too high.", "A label such as Tl1 counts that element's sites, in the structure's order.", "The formation energy is relative to hcp Tl, α-Np and O₂ molecules.", "Our list of phases has no other structure of this formula, so none was compared.", "Neptunium has no stable isotope, so this crystal is radioactive.", "Where empty 5f levels set the gap, that in r²SCAN can be far narrower than a hybrid functional's, and we haven't tested it against measurement.", "With spin–orbit coupling a gap in r²SCAN is usually too narrow, so it needn't be nearer the real one than the gap without."], "structure": {"cell": {"a": 6.759, "b": 11.579, "c": 6.356, "beta": 108.58}, "sites": [["Tl", "2a", 0, 0, 0], ["Tl", "4g", 0, 0.3398, 0], ["Tl", "4h", 0, 0.1667, 0.5], ["Np", "2d", 0, 0.5, 0.5], ["O", "4i", 0.3304, 0, 0.732], ["O", "8j", 0.1859, 0.3796, 0.6788]], "relaxed_in": "r²SCAN", "before_relaxation": {"source": "a calculated one from the Alexandria database", "space_group": "C2/m", "cell": {"a": 6.817, "b": 11.794, "c": 6.471, "beta": 108.75}, "sites": [["Tl", "2a", 0, 0, 0], ["Tl", "4g", 0, 0.3421, 0], ["Tl", "4h", 0, 0.168, 0.5], ["Np", "2d", 0, 0.5, 0.5], ["O", "4i", 0.3291, 0, 0.7246], ["O", "8j", 0.1862, 0.3801, 0.6795]]}}, "values": {"formation_energy_eV_per_atom": -1.502, "energy_above_hull_meV_per_atom": 60, "cohesive_energy_eV_per_atom": 4.15, "band_gap_eV": 0.98, "gap_is_direct": true, "least_direct_gap_eV": 0.98, "density_g_per_cm3": 9.54, "volume_Å3_per_atom": 19.65, "magnetic_order": "none", "formation_energy_with_spin_orbit_eV_per_atom": -1.466, "band_gap_with_spin_orbit_eV": 0.85, "least_direct_gap_with_spin_orbit_eV": 0.87, "dimensions_of_bonding": 3, "is_polar": false, "nearest_neighbours_Å": {"Np–O": 1.98, "Tl–O": 2.53}, "neighbours": {"Tl1": "6 O (4 at 2.80 and 2 at 3.21 Å)", "Tl2": "4 O (2 at 2.53 and 2 at 2.76 Å) [TlO₄, all to one side, with angles of 66, 86, 99 and 161°]", "Tl3": "6 O (2 at 2.76, 2 at 2.84 and 2 at 2.96 Å)", "Np": "6 O (4 at 1.98 and 2 at 2.14 Å) [NpO₆ octahedron]", "O1": "1 Np at 2.14 Å and 5 Tl (2 at 2.53, 2 at 2.96 and 1 at 3.21 Å)", "O2": "1 Np at 1.98 Å and 4 Tl (2 at 2.76, 1 at 2.80 and 1 at 2.84 Å)"}, "shortest_distances_of_other_pairs_Å": {"Tl–Np": 3.68, "Tl–Tl": 3.71}, "lowest_mixture_of_other_formulas": [{"formula": "Tl4NpO5", "space_group": "I4/m", "share_of_atoms": 0.833, "formation_energy_eV_per_atom": -1.723, "structure_is_from": "Alexandria"}, {"formula": "Tl4O3", "space_group": "P2_1/m", "share_of_atoms": 0.097, "formation_energy_eV_per_atom": -0.727, "structure_is_from": "the Materials Project"}, {"formula": "Tl2O3", "space_group": "Ia-3", "share_of_atoms": 0.069, "formation_energy_eV_per_atom": -0.783, "structure_is_from": "the Materials Project"}], "energy_above_that_mixture_meV_per_atom": 60}, "notes_on_the_results": {"notes": ["Through its 6 O, Tl1 shares edges with 8 Tl and 2 Np, and corners with 4 Tl (Tl–O–Tl 149°) and 2 Np. Through its 4 O, Tl2 shares edges with 3 Tl and 2 Np, and corners with 8 Tl (Tl–O–Tl 84 to 157°). Through its 6 O, Tl3 shares edges with 5 Tl and 3 Np, and corners with 10 Tl (Tl–O–Tl 84 to 157°). Through its 6 O, Np shares edges with 12 Tl, and corners with 2 Tl.", "The relaxed crystal is itself among the listed phases, one from Alexandria.", "No moments survive from a start with parallel spins.", "The band gap is direct, at Γ.", "Spin–orbit coupling changes the gap by at most a third, and on average narrows the direct gaps by under a third of the least one, so the bands are taken not to be inverted by it."]}, "run_times": {"relaxation_and_ground_state": ["The learned potential PET-OMat, first guess at the structure, which DFT may not use (12 atoms): 8 s on 4 vCPUs (AMD EPYC).", "r²SCAN single point, 3 runs (12 atoms): from 15 s (60 k-points) to 61 s (36 k-points, spin-polarised) on 4 vCPUs (Intel Xeon), summing to 1.9 min.", "r²SCAN single point (12 atoms, 36 k-points, spin-polarised): 25 s on 16 vCPUs (AMD EPYC).", "r²SCAN relaxation (12 atoms, 36 k-points, 10 steps): 2.3 min on 4 vCPUs (Intel Xeon).", "r²SCAN relaxation, 2 runs (12 atoms): 9 s (180 k-points, 2 steps) and 11 s (100 k-points, 4 steps) on 16 vCPUs (AMD EPYC).", "r²SCAN single point with band energies (12 atoms, 96 k-points, bands at 186 k-points): 20 s on 16 vCPUs (Intel Xeon).", "r²SCAN single point with band energies (12 atoms, 96 k-points, bands at 5 k-points): 28 s on 4 vCPUs (Intel Xeon).", "r²SCAN+SOC single point with band energies, 2 runs (12 atoms, 60 k-points): 60 s (bands at 10 k-points) and 4.2 min (with a search for the band edges over many further k-points) on 16 vCPUs (Intel Xeon).", "Together these used 2.0 vCPU-hours."]}}